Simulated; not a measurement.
{"formula": "As2Se3", "space_group": "C2/m", "property": "point defect", "of": {"defect": "P on Se's site", "site": ["Se", "4i", 0.2728, 0, 0.3346]}, "method": {"name": "r²SCAN+rVV10 supercell at one k-point, searched from several starting structures in PBEsol, corrected for its size, and set against HSE06's band edges, with the energies of the states that are stable or nearly so from a larger supercell of 100 atoms", "program": "VASP 6.6.1, with our DFT code for the band edges and the permittivity, and pydefect 0.10.1 for the correction", "known_error": "Twenty-four acceptors' levels were 0.26 eV from measured ones on average, and mostly too deep; formation energies were 0.5 eV off for Schottky and Frenkel pairs, nearly all in halides, and a like calculation of neutral oxygen vacancies was 0.8 eV off; those tests had no larger supercell, with which 21 acceptors' error fell from 0.22 to 0.16 eV."}, "notes": ["Only the nearest neighbours are listed, so longer bonds may be left out. An element's sites are numbered in the order in which the structure lists them.", "The remaining notes are on the crystal's structure and ground state.", "The measured crystal that matches it was made under high pressure, and may be only metastable at normal pressure.", "A real form can lie above another if it is made at high pressure or temperature. DFT can also misrank two forms, as r²SCAN puts rutile above anatase, and hcp Co above bcc."], "caution": "The crystal's structure or ground state is in some doubt; see the notes after the results.", "values": {"host_band_gap_eV": 1.06, "stable_charges": [1, -1], "transition_levels": [{"charges": "+1/-1", "above_valence_band_eV": 0.16, "below_conduction_band_eV": 0.89}], "formation_energy_with_fermi_level_at_valence_band_top_eV": {"+1": 0.82, "-1": 1.14}, "formation_energy_with_fermi_level_in_mid_gap_eV": 0.62, "growth_for_these_energies": {"favours_the_defect": "most", "chemical_potentials_from_elements_at_0_K_eV": {"P": 0.0, "Se": -0.18}, "in_equilibrium_with": ["elemental P", "solid As₄Se₄ from the Materials Project"]}}, "structure": {"cell": {"a": 13.679, "b": 3.734, "c": 9.503, "beta": 94.74}, "sites": [["As", "4i", 0.1154, 0, 0.4328], ["As", "4i", 0.2955, 0, 0.8623], ["Se", "4i", 0.1309, 0, 0.9661], ["Se", "4i", 0.2728, 0, 0.3346], ["Se", "4i", 0.4665, 0, 0.7111]], "relaxed_in": "r²SCAN+rVV10", "starting_structure": "a measured one from the Crystallography Open Database"}, "ground_state": {"method": "r²SCAN+rVV10", "program": "our DFT code", "energy_above_hull_meV_per_atom": 14, "magnetic_order": "none"}, "notes_on_the_results": {"notes": ["Charges from +1 to −1 were calculated, in a supercell of 50 atoms whose images lie 9.5 Å apart. There, at one mean-value k-point, away from Γ, VASP relaxed 56 defect structures with PBEsol, and then, with r²SCAN+rVV10, the best at each charge that the defect held. A relaxation stops, often at its first step in the second functional, once it is predicted to gain under 4 meV more in the first or 8 meV in the second, and that gain is counted. One that runs out of steps may have up to 50 meV left. The size correction (after Kumagai and Oba) uses a static permittivity of 13 to 99 by axis. Each of three sites of Se had its own search through the charges. The numbers here are for the site Se2, on which the defect costs least in r²SCAN+rVV10, to within 0.05 eV, at a charge of +1.", "Aligned by the mean electrostatic potential, HSE06's valence-band top lies 0.13 eV below r²SCAN+rVV10's, and its conduction-band bottom 0.18 eV above r²SCAN+rVV10's, whose gap is 0.75 eV with the supercell's settings. Unless it is said below, a deep level stays put while those edges move, so its depth changes by that edge's shift.", "With r²SCAN+rVV10, VASP also relaxed the states that are stable or nearly so in a larger supercell, of 100 atoms whose images lie 13.7 Å apart, and corrected them likewise. That changed their energies by +0.16 eV at +1 and +0.06 eV at −1. The results include those changes, while the structures and any other state's energy are the first cell's. Counting from the valence-band top, the first cell alone gave (+1/−1) at 0.21 eV.", "The level (+1/−1) takes more than one electron at once (negative U), and there the charge 0 lies 0.16 eV higher by a hydrogen-like estimate.", "At a charge of −1, it has 3 As at 2.33 to 2.44 Å, where Se had 3 As at 2.42 to 2.75 Å. At a charge of +1, it has 1 Se at 2.30 Å and 2 As at 2.40 to 2.49 Å, where Se had 3 As at 2.42 to 2.75 Å, and lies 0.8 Å off the site.", "The levels on the other sites are only for information, and are from r²SCAN+rVV10's energies in the first supercell, counted from HSE06's valence-band top. On Se3 it costs 0.10 eV less in mid-gap, and has (+1/−1) at 0.05 eV. On Se1 it costs 0.10 eV more in mid-gap, and has (+1/−1) at 0.16 eV.", "The remaining notes are on the crystal's structure and ground state.", "The crystal lies 14 meV per atom above another structure of this formula, a measured one (COD 9011471) in space group P2_1/c, whose strongest bonds, judged by their lengths, form layers.", "At its size, the gap in r²SCAN+rVV10 is typically 20 to 40% too narrow, by our tests, and can be under half the real one."]}, "run_times": {"this_property": ["Our DFT code, r²SCAN single point, 2 runs (10 atoms): 6 s (40 k-points) and 14 s (160 k-points) on 4 vCPUs (AMD EPYC).", "Our DFT code, r²SCAN single point with band energies, 2 runs (10 atoms, 108 k-points): 7 s (bands at 67 k-points) and 11 s (bands at 157 k-points) on 16 vCPUs (AMD EPYC).", "Our DFT code, r²SCAN single point with band energies, 5 runs (10 atoms): from 9 s (108 k-points, bands at 10 k-points) to 18 s (108 k-points, bands at 55 k-points) on 4 vCPUs (AMD EPYC), summing to 65 s.", "Our DFT code, HSE06 single point with band energies (10 atoms, 81 k-points, bands at 13 k-points): 4.7 min on 16 vCPUs (AMD EPYC).", "Our DFT code, r²SCAN DFPT Γ-point phonons, permittivity and Born charges with their ground state (10 atoms, 108 k-points, 450-point k-mesh for the density and further k-points of its own for the field's response): 3.0 min on 16 vCPUs (AMD EPYC).", "pydefect, finite-size charge corrections, 56 runs: 2 to 4 s each on 4 vCPUs, summing to 2.7 min.", "Its runs, timed or not, include those on the perfect crystal, and any on an element, but not those behind its hull of competing phases."]}}